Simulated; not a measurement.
{"material": "amorphous Ni₄₄Ta₃₁B₁₈P₇", "nominal_atomic_percent": {"B": 18.0, "Ni": 44.0, "P": 7.0, "Ta": 31.0}, "how_its_cells_were_made": "The learned potential PET-MAD-S 1.6 cooled 6 melts of about 100 atoms (starting temperature 4200 to 4500 K) at 110 to 120 K/ps, with its pressure corrected to DFT's, to 45% of their starting temperature, and then to 300 K in a few ps. VASP, in r²SCAN at one k-point, without spin, then relaxed each glass's atoms and volume at 0 K. So fast a quench leaves more disorder than a real glass has, and the composition may really crystallise or unmix.", "cell": "Number 5 of 6. One cell's values scatter about the glass's.", "atoms_in_the_cell": {"B": 18, "Ni": 44, "P": 7, "Ta": 31}, "structure": {"method": "A learned potential's quench, relaxed in r²SCAN by VASP.", "cubic_cell_side_angstrom": 10.668, "positions_angstrom": {"B": [[5.4, 1.79, 7.08], [9.16, 3.61, 4.18], [0.71, 5.85, 5.35], [8.77, 2.19, 7.53], [5.44, 7.11, 5.86], [2.32, 2.65, 3.5], [3.86, 0.02, 4.44], [9.51, 9.87, 1.27], [3.73, 6.6, 2.01], [1.59, 10.13, 6.72], [0.14, 7.39, 8.32], [8.58, 1.01, 6.15], [5.24, 3.47, 2.11], [2.61, 8.46, 6.38], [10.57, 4.27, 5.06], [0.58, 9.58, 3.66], [7.37, 10.24, 3.28], [10.44, 6.1, 2.04]], "Ni": [[7.09, 3.86, 3.24], [4.51, 5.61, 6.84], [2.22, 9.59, 4.82], [1.14, 2.4, 1.66], [4.48, 8.68, 4.94], [0.27, 2.41, 8.4], [0.36, 2.73, 3.8], [2.06, 0.71, 8.32], [7.57, 5.11, 9.72], [4.37, 3.46, 0.05], [7.47, 7.56, 9.9], [8.51, 9.72, 5.98], [6.81, 5.33, 5.58], [8.61, 10.1, 9.89], [8.65, 2.8, 9.44], [1.39, 6.7, 9.87], [9.96, 6.15, 6.91], [3.26, 5.72, 0.12], [7.32, 6.35, 2.5], [1.72, 6.89, 1.67], [1.76, 4.33, 9.33], [10.58, 0.15, 5.08], [2.0, 0.7, 3.38], [9.2, 9.41, 3.58], [5.09, 10.19, 0.78], [6.78, 3.14, 0.41], [0.69, 4.16, 6.93], [0.49, 7.6, 3.6], [0.82, 4.8, 0.87], [2.31, 2.14, 10.19], [9.01, 8.38, 8.07], [10.64, 0.35, 2.41], [6.29, 8.91, 6.76], [5.21, 7.82, 2.43], [3.93, 8.01, 0.23], [5.26, 6.49, 9.23], [2.98, 10.4, 10.44], [4.23, 7.89, 7.35], [8.88, 1.37, 0.88], [9.93, 2.49, 5.92], [9.3, 7.69, 2.11], [5.29, 10.11, 3.15], [0.84, 5.07, 3.33], [8.53, 4.27, 7.44]], "P": [[6.89, 0.65, 10.47], [8.59, 7.62, 5.99], [5.02, 3.8, 5.94], [8.65, 6.19, 0.67], [1.72, 8.7, 0.39], [3.9, 4.88, 8.95], [0.04, 2.95, 10.5]], "Ta": [[2.0, 8.88, 8.58], [2.74, 6.89, 4.33], [5.73, 5.55, 0.87], [4.06, 10.54, 6.85], [10.06, 8.18, 10.43], [5.12, 5.51, 3.79], [0.49, 0.3, 10.57], [5.56, 9.05, 9.25], [9.14, 5.93, 4.28], [10.06, 5.24, 9.27], [6.48, 1.42, 2.18], [1.73, 1.61, 5.79], [7.15, 0.56, 7.96], [7.1, 6.53, 7.62], [3.27, 2.96, 7.6], [0.31, 8.3, 6.02], [7.25, 2.81, 5.68], [6.9, 8.11, 4.28], [4.66, 1.29, 9.38], [6.37, 0.3, 5.23], [3.05, 9.2, 2.42], [8.79, 1.38, 3.71], [10.2, 0.14, 7.75], [4.52, 2.29, 4.14], [9.12, 3.9, 1.75], [7.27, 9.06, 1.4], [2.56, 4.27, 5.16], [6.14, 3.64, 8.37], [2.02, 6.25, 7.38], [3.05, 4.37, 2.19], [3.57, 1.49, 1.63]]}}, "density": {"method": "The volume that VASP's r²SCAN gave after the learned potential's quench.", "known_error": "Against 31 measured amorphous metals it was 3% high on average, and its root-mean-square error in a change was 9%.", "g_per_cm3": 11.8}, "resistivity": {"method": "Calculated by the Kubo–Greenwood formula, in r²SCAN without spin, by our plane-wave PAW DFT code, at 500 eV on a shifted 3×3×3 mesh. The formula's delta function is broadened to a half-width of 0.1 eV at 1/e of its height. The conductivity is averaged over the axes. The structure is VASP's relaxed one, with no thermal motion, so the temperature enters only by the Fermi function. Spin–orbit coupling, localisation beyond the cell, and a real sample's impurities, voids and surfaces are left out.", "known_error": "It narrowly missed our bar on 93 measured amorphous metals with under 40% of Mn, Fe and Co. It was about 10% low on average, and the root-mean-square error of the logarithm was 26% (32% among films), against 53% for one constant. By a split made afterwards, the 71 that are based on transition metals give 21% against 28%, with 83% of clearly different pairs in the right order, where our bar is 85%. All ten that measure over 300 µΩ cm came out at 0.4 to 0.7 of that. Only one of the 93 held nitrogen, and none was a boride or phosphide of an early transition metal.", "at_300_k_microohm_cm": 188.0, "at_other_broadenings_microohm_cm": {"0.05 eV": 197.0, "0.2 eV": 185.0, "0.4 eV": 178.0}, "notes_on_the_results": {"cautions": ["Among the checked alloys that were calculated at 100 to 200 µΩ cm, one constant did as well as this method (22%), so a small difference from another such alloy may not be real."]}}, "density_of_states": {"method": "Our sums over the same levels, in r²SCAN without spin, by our plane-wave PAW DFT code, each broadened by exp(−x²/s²) with s = 0.15 eV, and counting both spins.", "known_error": "It wasn't checked against measurements. A measured Sommerfeld coefficient is larger than the bare one, by the electrons' coupling to vibrations and spins.", "at_the_fermi_level_per_ev_and_atom": 0.58}, "run_times": ["r²SCAN ground state and Kubo–Greenwood sums in our DFT code (100 atoms): 191 s on 16 vCPUs (AMD EPYC)."]}